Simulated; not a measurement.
{"formula": "AgCoMnCl6", "space_group": "P-31c", "property": "electric field gradients and quadrupole couplings", "method": {"name": "r²SCAN+U (U = 2.3 eV on Co and 1.7 eV on Mn)", "program": "dft", "known_error": "In our tests on 74 crystals, none a known magnet or with a U, 83 quadrupole couplings lay typically 10% from the measured ones, but small ones can be far off, and in four salts with nearly degenerate d orbitals Fe's Mössbauer splittings were mostly 1.6 to 3 times too large."}, "notes": ["The gradients are for atoms at rest. Vzz is the tensor's principal value of largest size. A coupling is the size of eQVzz/h, for the isotope's tabulated quadrupole moment Q (Stone, IAEA, INDC(NDS)-0833, 2021).", "The gradients are those of the magnetic state, whose order, uneven filling of the orbitals or slight distortion can give a site a gradient or an asymmetry that the structure's symmetry forbids. Where it makes a site's atoms differ, the largest is given. An NQR line leaves out the hyperfine field of that order, which would split it.", "The remaining notes are on the crystal's structure and ground state.", "r²SCAN+U can choose the wrong magnetic order, or give one to a crystal that really has none."], "caution": "Some of these results are doubtful; see the notes after them.", "structure": {"cell": {"a": 6.254, "c": 11.624}, "sites": [["Ag", "2b", 0, 0, 0], ["Co", "2c", "1/3", "2/3", 0.25], ["Mn", "2d", "2/3", "1/3", 0.25], ["Cl", "12i", 0, 0.3493, 0.1323]], "relaxed_in": "r²SCAN+U (U = 2.3 eV on Co and 1.7 eV on Mn)", "starting_structure": "a calculated one from the Alexandria database"}, "values": {"sites": {"Ag": {"Vzz_1e21_V_per_m2": -1.8, "asymmetry": 0.0}, "Co": {"Vzz_1e21_V_per_m2": 8.37, "asymmetry": 0.0, "isotope": "59Co", "quadrupole_coupling_size_MHz": 85.0, "highest_NQR_line_MHz": 18.2}, "Mn": {"Vzz_1e21_V_per_m2": 0.32, "asymmetry": 0.0, "isotope": "55Mn", "quadrupole_coupling_size_MHz": 2.58, "highest_NQR_line_MHz": 0.774}, "Cl": {"Vzz_1e21_V_per_m2": -12.8, "asymmetry": 0.66, "Vzz_axis": "at 84° to its shortest bond (to Mn)", "isotope": "35Cl", "quadrupole_coupling_size_MHz": 25.4, "highest_NQR_line_MHz": 13.6}}}, "ground_state": {"method": "r²SCAN+U", "program": "dft", "energy_above_hull_meV_per_atom": 26, "magnetic_order": "ferromagnetic", "kind_of_order_is_decided_in_this_method": false}, "notes_on_the_results": {"notes": ["By Löwdin's projections, Cl's p orbital along the axis of Vzz holds 1.97 electrons, and the two across it 1.80 each on average. These counts move charge from anions to cations, so they compare only between sites with like neighbours, and to about 0.03 electron. In our tests an imbalance of under 0.2 electron followed the gradient poorly.", "At Ag, Co and Mn, a coarser mesh of k-points may change the gradient by up to a quarter, or by 0.04 × 10²¹ V/m² where it is small.", "The remaining notes are on the crystal's structure and ground state.", "The magnetic order is undecided, since the lowest states are too close to rank with confidence.", "The Co and Mn ions lie on a symmetry axis and, by a rough count from the net moment, may have their d level partly filled, and no run started from a Jahn–Teller distortion that alternates from ion to ion. So r²SCAN+U could have missed a gap that needs such a distortion, or an order of the orbitals or charges.", "The electrons with a U may settle in several states, and this is the lowest that a search found in this cell.", "The crystal comes out as a metal with its U, which suits insulators: a U favours moments, and an order of charges or orbitals that would open a gap can be missed."]}, "run_times": {"this_property": ["r²SCAN+U single point with electric field gradients, 2 runs (18 atoms, spin-polarised): 47 s (600 k-points) and 76 s (320 k-points) on 16 vCPUs.", "r²SCAN+U single point (18 atoms, 320 k-points, spin-polarised): 70 s on 16 vCPUs (Intel Xeon).", "Together these used 51 vCPU-minutes."]}}